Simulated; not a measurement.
{"formula": "K4CaF6", "space_group": "R-3c", "property": "band gap", "method": {"name": "HSE06, without phonons or spin–orbit coupling, but for the values that name the coupling", "program": "dft"}, "values": {"band_gap_eV": 8.39, "gap_type": "direct", "valence_top_at": "Γ", "conduction_bottom_at": "Γ", "least_direct_gap_eV": 8.39, "band_gap_with_spin_orbit_eV": 8.38}, "structure": {"cell": {"a": 10.321, "c": 12.776}, "sites": [["K", "6a", 0, 0, 0.25], ["K", "18e", 0.3593, 0, 0.25], ["Ca", "6b", 0, 0, 0], ["F", "36f", 0.0271, 0.1871, 0.3974]], "relaxed_in": "r²SCAN", "starting_structure": "a calculated one from the Alexandria database"}, "ground_state": {"method": "r²SCAN", "program": "dft", "energy_above_hull_meV_per_atom": 29, "band_gap_eV": 7.08, "magnetic_order": "none"}, "notes_on_the_results": {"notes": ["The gap with spin–orbit coupling is HSE06's, less the 0.01 eV that the coupling takes from the gap in r²SCAN on this structure."], "on_the_method": {"known_error": "In our tests on 19 halides to which it gave over 6 eV, HSE06 was 2 eV narrower than the measured gap on average."}}, "run_times": {"this_property": ["HSE06 single point with band energies (22 atoms, 3×3×3 k-mesh, bands at 5 k-points): 32 s on 16 vCPUs (AMD EPYC).", "r²SCAN+SOC single point with band energies (22 atoms, 32 k-points, with a search for the band edges over many further k-points): 24 s on 16 vCPUs (Intel Xeon).", "Together these used 15 vCPU-minutes.", "Of these, the runs added for a study of the band edges with spin–orbit coupling (methods run: r²SCAN+SOC) used 6.4 vCPU-minutes.", "A calculation may also rest on runs that weren't added for it."]}}